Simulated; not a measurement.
{"formula": "Li2HgZnF6", "space_group": "R3", "property": "Bader charges", "method": {"name": "r²SCAN, with Bader's analysis of the density", "program": "our DFT code", "known_error": "In our tests on over 100 crystals, our DFT code's and VASP's mean charges of an element differed by 0.01 e in the median, and by about 0.3 e at most, in perchlorates, where our DFT code's match a calculation with all the electrons."}, "notes": ["A Bader charge is not an oxidation state: in a salt it's usually smaller, and in an alloy it also counts how the atoms share the space.", "Our own script averages the atoms' charges, and gives any maximum of the density on a bond between two like atoms of a non-metal or metalloid to those atoms.", "The values leave out spin–orbit coupling.", "The remaining notes are on the crystal's structure and ground state.", "The gap of a halide in r²SCAN is typically 25 to 35% too narrow, by our tests.", "With spin–orbit coupling a gap in r²SCAN is usually too narrow, so it needn't be nearer the real one than the gap without."], "values": {"mean_charges_e": {"Li": 0.92, "Hg": 1.33, "Zn": 1.51, "F": -0.78}, "mean_basin_volumes_Å3": {"Li": 2.9, "Hg": 17.4, "Zn": 9.0, "F": 13.1}}, "structure": {"cell": {"a": 5.257, "c": 13.915}, "sites": [["Li", "3a", 0, 0, 0], ["Li", "3a", 0, 0, 0.4894], ["Hg", "3a", 0, 0, 0.2181], ["Zn", "3a", 0, 0, 0.7015], ["F", "9b", 0.0117, 0.3271, 0.0919], ["F", "9b", 0.0184, 0.6059, 0.2645]], "relaxed_in": "r²SCAN", "starting_structure": "a calculated one from the Alexandria database"}, "ground_state": {"method": "r²SCAN", "program": "our DFT code", "energy_above_hull_meV_per_atom": 30, "magnetic_order": "none"}, "run_times": {"this_property": ["Our DFT code, r²SCAN single point with Bader charges (10 atoms, 7×7×7 k-mesh): 23 s on 4 vCPUs (Intel Xeon)."]}}